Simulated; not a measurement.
{"formula": "CaGaO(BO3)", "space_group": "Ccc2", "property": "point defect", "of": {"defect": "interstitial H"}, "method": {"name": "r²SCAN supercell at one k-point, searched from several starting structures in PBEsol, corrected for its size, and set against HSE06's band edges", "program": "VASP 6.6.1, with our DFT code for the band edges and the permittivity, and pydefect 0.10.1 for the correction", "known_error": "Hydrogen's levels were 0.07 eV from measured ones on average in eight semiconductors, though in wide gaps it came out deep where a shallow state is also seen; formation energies were 0.5 eV off for Schottky and Frenkel pairs, nearly all in halides, and a like calculation of neutral oxygen vacancies was 0.8 eV off."}, "notes": ["Charges from +1 to −1 were calculated, in a supercell of 84 atoms whose images lie 10.2 Å apart. There, at one mean-value k-point, away from Γ, VASP relaxed eleven defect structures with PBEsol, and then, with r²SCAN, the best at each charge that the defect held. A relaxation stops, often at its first step in the second functional, once it is predicted to gain under 4 meV more in the first or 8 meV in the second, and that gain is counted. One that runs out of steps may have up to 50 meV left. The size correction (after Kumagai and Oba) uses a static permittivity of 5.7 to 8.0 by axis.", "Only its likeliest places were calculated, so a lower one may have been missed. Only the nearest neighbours are listed, so longer bonds may be left out. HSE06 often makes so wide a gap too narrow, by a few tenths of an eV or, in the widest, by over 2 eV, so levels may lie further from one edge or both than is given, and one just inside the true gap may be missed. The edges' error also passes into the formation energies of charged states, and of those with a shallow or localised carrier.", "The remaining notes are on the crystal's structure and ground state.", "The gap in r²SCAN is typically 20 to 30% too narrow, by our tests."], "values": {"host_band_gap_eV": 5.86, "stable_charges": [1, -1], "transition_levels": [{"charges": "+1/-1", "above_valence_band_eV": 4.33, "below_conduction_band_eV": 1.53}], "formation_energy_with_fermi_level_at_valence_band_top_eV": {"+1": -2.24, "0": 2.77, "-1": 6.42}, "formation_energy_with_fermi_level_in_mid_gap_eV": 0.69, "growth_for_these_energies": {"favours_the_defect": "most", "chemical_potentials_from_elements_at_0_K_eV": {"H": -0.71}, "in_equilibrium_with": ["H₂ gas at 1000 K and 1 bar"]}}, "structure": {"cell": {"a": 8.302, "b": 15.485, "c": 5.846}, "sites": [["Ca", "8d", 0.1421, 0.0909, 0], ["Ga", "8d", 0.0178, 0.2941, 0.2731], ["B", "8d", 0.24, 0.3917, 0.5401], ["O", "8d", 0.0368, 0.2288, 0.0182], ["O", "8d", 0.129, 0.0569, 0.5735], ["O", "8d", 0.1528, 0.3701, 0.7333], ["O", "8d", 0.1971, 0.3641, 0.3229]], "relaxed_in": "r²SCAN", "starting_structure": "a measured one from the Crystallography Open Database"}, "ground_state": {"method": "r²SCAN", "program": "our DFT code", "energy_above_hull_meV_per_atom": 10, "magnetic_order": "none"}, "notes_on_the_results": {"notes": ["Aligned by the mean electrostatic potential, HSE06's valence-band top lies 0.81 eV below r²SCAN's, and its conduction-band bottom 0.38 eV above r²SCAN's, whose gap is 4.66 eV with the supercell's settings. Unless it is said below, a deep level stays put while those edges move, so its depth changes by that edge's shift.", "The level (+1/−1) takes more than one electron at once (negative U), and there the charge 0 lies 0.68 eV higher.", "At a charge of +1, it has 1 O at 1.05 Å. At a charge of −1, it has 2 Ga at 1.82 Å.", "H₂ is taken as no richer than at 1000 K and 1 bar, and all else is at 0 K. Steam and hydrogen's other gaseous compounds are counted only as solids at 0 K, so in a crystal that hydrogen reduces easily the true formation energy is higher. With the Fermi level less than 2.24 eV above the valence-band top its energy is below zero, so it would form until it had pushed the Fermi level back."]}, "run_times": {"this_property": ["Our DFT code, r²SCAN single point (28 atoms, 24 k-points): 9 s on 4 vCPUs (Intel Xeon 6975P-C).", "Our DFT code, HSE06 single point with band energies (28 atoms, 24 k-points, bands at 1 k-point): 1.7 min on 16 vCPUs (AMD EPYC).", "Our DFT code, r²SCAN single point with band energies (28 atoms, 48 k-points, bands at 4 k-points): 30 s on 4 vCPUs (AMD EPYC).", "Our DFT code, r²SCAN DFPT Γ-point phonons, permittivity and Born charges with their ground state (28 atoms, 24 k-points, further k-points of its own for the field's response): 82 s on 16 vCPUs (AMD EPYC).", "pydefect, finite-size charge corrections, 11 runs: 2 to 3 s each on 4 vCPUs (AMD EPYC), summing to 28 s.", "Its runs, timed or not, include those on the perfect crystal, and any on an element, but not those behind its hull of competing phases."]}}